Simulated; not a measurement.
{"formula": "CuAu14Ga", "space_group": "Amm2", "property": "Bader charges", "method": {"name": "r²SCAN, with Bader's analysis of the density", "program": "our DFT code", "known_error": "In our tests on over 100 crystals, our DFT code's and VASP's mean charges of an element differed by 0.01 e in the median, and by about 0.3 e at most, in perchlorates, where our DFT code's match a calculation with all the electrons."}, "notes": ["Sites are numbered by element in the order of the structure's list, and are given only where an element's atoms differ by 0.05 e or more.", "A Bader charge is not an oxidation state: in a salt it's usually smaller, and in an alloy it also counts how the atoms share the space.", "Our own script averages the atoms' charges, and gives any maximum of the density on a bond between two like atoms of a non-metal or metalloid to those atoms.", "Electrons between the atoms, as in an electride, count as an atom's unless the density has a maximum there.", "The values leave out spin–orbit coupling."], "values": {"mean_charges_e": {"Cu": 0.38, "Au": -0.08, "Ga": 0.72}, "charges_of_unlike_sites_e": {"Au1": -0.03, "Au2": -0.03, "Au3": -0.03, "Au4": -0.03, "Au5": -0.18, "Au6": -0.02, "Au7": -0.13}, "mean_basin_volumes_Å3": {"Cu": 11.8, "Au": 17.8, "Ga": 12.7}}, "structure": {"cell": {"a": 9.436, "b": 5.852, "c": 9.92}, "sites": [["Cu", "2a", 0, 0, 0], ["Au", "2b", 0.5, 0, 0.1506], ["Au", "2b", 0.5, 0, 0.6523], ["Au", "4c", 0.2481, 0, 0.8264], ["Au", "4c", 0.2524, 0, 0.3231], ["Au", "4d", 0, 0.2477, 0.2587], ["Au", "4e", 0.5, 0.25, 0.9052], ["Au", "8f", 0.2331, 0.2504, 0.0722], ["Ga", "2a", 0, 0, 0.5015]], "relaxed_in": "r²SCAN", "starting_structure": "a calculated one from the Alexandria database"}, "ground_state": {"method": "r²SCAN", "program": "our DFT code", "energy_above_hull_meV_per_atom": 26, "magnetic_order": "none"}, "run_times": {"this_property": ["Our DFT code, r²SCAN single point with Bader charges (16 atoms, 768 k-points): 43 s on 16 vCPUs (AMD EPYC)."]}}